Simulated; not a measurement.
{"material": "AgMg(110) on HfO₂(101) (tetragonal zirconia structure)", "family": "metal films on oxides and halides", "design": {"metal": "AgMg(110)", "substrate": "t-HfO2(101)"}, "interface": "AgMg(110) on HfO₂(101) (tetragonal zirconia structure)", "metal_structure": "caesium chloride", "model": "A clean film on a clean face, at 0 K. It is strained to a common cell with at least six of its atoms to a layer, and never to a smaller one or a multiple of that, even where the two lattices match, so it usually meets the face at many different sites. The work of adhesion is the work to part them, or twice the metal's surface energy if that is less. The contact angle follows from it by the Young–Dupré equation.", "method": "r²SCAN+rVV10 with PAW at 450 eV, in the DFT code. The learned potential PET-MAD searched for the face's reconstruction and the film's placing, and DFT relaxed the lowest that it found, with the ceramic's lower half held and the film's outer layers rigid. There is no dipole correction. Each material's crystal and surface energy, and an insulator's band edges, were calculated once beforehand, and aren't among this design's timed runs.", "check_against_measurements": {"summary": "The work of adhesion was compared with published wetting, mostly read at second hand (Harding 1970, Ogino 1973, Li 1992, Gladkikh 2015, and others). Nearly all is of liquid drops, whose works were divided by 0.78, the median ratio of the liquids' measured tensions to the calculated surface energies. On 46 pairs, changes were 0.73 J/m² off, against 0.84 for predicting none, but changes of substrate alone were no better than predicting none, and Fe, Co and Ni on silica came out about 1 J/m² too low. So the least change is supported only for a change of metal. A single contact angle, fitted to all pairs, does better, at 0.60. Pairs that reacted in the laboratory were left out, though some are allowed here, such as Ti on MgO. The angle was not scored, and the height and the barrier are unchecked. Three pairs that were found later, on Y₂O₃ and BaTiO₃, were missed by 0.4 to 0.6 J/m², and leave those figures nearly as they are. Only 16 of the listed crystals were compared, so the rest are unchecked, as are films of Sb, Bi and compounds.", "properties": {"work of adhesion": {"bar": "missed, with an error in a change of 0.73 J/m² where at most 0.45 was allowed, and 73% of signs right where 80% were needed", "least_change_taken_as_resolved": "0.8 J/m²"}}, "failed": {"a work of adhesion's change between two substrates": "an error in a change of 0.68 J/m², against a bar of 0.45 and 0.60 for predicting no change"}}, "warnings": ["The film is perfectly ordered, and none of its elements is let gather at a face. Its contact angle is only formal."], "work_of_adhesion_J_per_m2": 0.96, "work_to_part_J_per_m2": 0.96, "work_to_part_before_sides_relax_J_per_m2": 1.35, "work_to_part_by_PET_MAD_J_per_m2": 0.82, "given_back_as_sides_relax_J_per_m2": {"film": 0.08, "ceramic": 0.31}, "contact_angle_degrees": 97, "metal_surface_energy_J_per_m2": 1.09, "ceramic_surface_energy_mean_of_both_faces_J_per_m2": 1.57, "first_layer_above_highest_ceramic_atom_angstrom": 2.05, "first_layer_to_nearest_ceramic_atom": {"Ag–O": {"least_angstrom": 2.87, "mean_angstrom": 3.08, "film_atoms": 6, "film_atoms_near_the_least": 6, "near_means_within_angstrom": 0.35}, "Ag–Hf": {"least_angstrom": 3.04, "mean_angstrom": 3.4, "film_atoms": 6, "film_atoms_near_the_least": 2, "near_means_within_angstrom": 0.35}, "Mg–O": {"least_angstrom": 2.0, "mean_angstrom": 2.25, "film_atoms": 6, "film_atoms_near_the_least": 5, "near_means_within_angstrom": 0.35}, "Mg–Hf": {"least_angstrom": 3.26, "mean_angstrom": 3.4, "film_atoms": 6, "film_atoms_near_the_least": 6, "near_means_within_angstrom": 0.35}}, "in_the_top_angstrom_of_a_cell_of_the_bare_face": "2 O and 2 Hf", "area_angstrom2": 89.7, "film_principal_strains": [0.0234, -0.0441], "angle_as_laid_between_film_shortest_in_plane_bond_and_face_shortest_repeat_degrees": 33.4, "k_mesh": [4, 2, 1], "electron_barrier_with_HSE06_edges_eV": 1.85, "ceramic_HSE06_gap_on_its_mesh_eV": 6.36, "barrier_range_over_the_middle_atoms_eV": 0.81, "barrier_definition": "The bulk's HSE06 conduction edge, lined up on the electrostatic potential at the slab's middle atoms, less the slab's r²SCAN+rVV10 Fermi level. The range is the span of those atoms' line-ups. That span is between single sites of a thin, relaxed slab, and isn't the mean's error. In 173 test designs the innermost atoms alone moved the mean by at most about 0.25 eV.", "bulk_HSE06_and_r2SCAN_edges_seconds_on_16_CPUs": 11, "crystals": ["AgMg is indexed in Pm-3m, with a = 3.288 Å, as DFT relaxed it. It started from the Crystallography Open Database's entry 1509456, which PET-MAD relaxed first."], "structure_relaxed_by_PET_MAD": {"cell_angstrom": [[-6.285, 0.0, 0.0], [0.0, -14.274, 0.0], [0.0, 0.0, 27.991]], "elements": ["O", "O", "O", "O", "O", "O", "O", "O", "Hf", "Hf", "Hf", "Hf", "Hf", "Hf", "Hf", "Hf", "O", "O", "O", "O", "O", "O", "O", "O", "O", "O", "O", "O", "O", "O", "O", "O", "Hf", "Hf", "Hf", "Hf", "Hf", "Hf", "Hf", "Hf", "O", "O", "O", "O", "O", "O", "O", "O", "O", "O", "O", "O", "O", "O", "O", "O", "Hf", "Hf", "Hf", "Hf", "Hf", "Hf", "Hf", "Hf", "O", "O", "O", "O", "O", "O", "O", "O", "Mg", "Mg", "Mg", "Mg", "Mg", "Mg", "Ag", "Ag", "Ag", "Ag", "Ag", "Ag", "Mg", "Mg", "Mg", "Mg", "Mg", "Mg", "Ag", "Ag", "Ag", "Ag", "Ag", "Ag", "Mg", "Mg", "Mg", "Mg", "Mg", "Mg", "Ag", "Ag", "Ag", "Ag", "Ag", "Ag", "Mg", "Mg", "Mg", "Mg", "Mg", "Mg", "Ag", "Ag", "Ag", "Ag", "Ag", "Ag"], "positions_angstrom": [[-1.037, -9.108, 5.5], [-1.037, -5.54, 5.5], [-1.037, -1.971, 5.5], [-1.037, -12.677, 5.5], [-4.501, -10.75, 5.749], [-4.501, -7.182, 5.749], [-4.501, -3.613, 5.749], [-4.501, -0.045, 5.749], [-2.248, -10.643, 6.448], [-2.248, -7.074, 6.448], [-2.248, -3.506, 6.448], [-2.248, -14.212, 6.448], [-5.469, -8.986, 6.359], [-5.469, -5.418, 6.359], [-5.469, -1.849, 6.359], [-5.469, -12.555, 6.359], [-3.081, -8.916, 7.045], [-3.081, -5.347, 7.045], [-3.081, -1.778, 7.045], [-3.081, -12.484, 7.045], [-0.379, -10.83, 7.266], [-0.379, -7.262, 7.266], [-0.379, -3.693, 7.266], [-0.379, -0.125, 7.266], [-5.237, -9.038, 8.417], [-5.237, -5.47, 8.417], [-5.237, -1.901, 8.417], [-5.237, -12.607, 8.417], [-2.503, -10.706, 8.719], [-2.503, -7.137, 8.719], [-2.503, -3.569, 8.719], [-2.503, 0.0, 8.719], [-0.207, -10.706, 9.303], [-0.207, -7.137, 9.303], [-0.207, -3.569, 9.303], [-0.207, 0.0, 9.303], [-3.35, -8.922, 9.303], [-3.35, -5.353, 9.303], [-3.35, -1.784, 9.303], [-3.35, -12.49, 9.303], [-1.087, -8.947, 10.015], [-1.022, -5.373, 9.993], [-1.038, -1.786, 9.959], [-1.092, -12.496, 10.007], [-4.633, -10.805, 10.192], [-4.65, -7.215, 10.208], [-4.555, -3.659, 10.208], [-4.633, -0.126, 10.199], [-3.294, -9.006, 11.357], [-3.103, -5.581, 11.429], [-3.106, -1.74, 11.446], [-3.287, -12.557, 11.358], [-0.36, -10.742, 11.739], [-0.466, -7.196, 11.791], [-0.45, -3.559, 11.634], [-0.433, -14.266, 11.753], [-4.478, -10.755, 12.245], [-4.448, -7.19, 12.247], [-4.368, -3.594, 12.217], [-4.426, -0.044, 12.232], [-1.418, -8.996, 12.206], [-1.218, -5.322, 12.258], [-1.225, -1.8, 12.31], [-1.42, -12.474, 12.195], [-5.306, -8.951, 13.101], [-5.293, -5.336, 12.787], [-5.284, -1.855, 12.812], [-5.258, -12.571, 13.118], [-2.556, -10.776, 13.055], [-2.676, -7.619, 13.327], [-2.535, -3.677, 13.15], [-2.603, 0.259, 13.267], [-5.665, -12.978, 15.109], [-5.666, -8.636, 15.111], [-5.745, -17.965, 15.504], [-2.524, -13.412, 15.176], [-2.547, -8.241, 15.212], [-2.468, -17.957, 15.162], [-4.214, -15.61, 15.633], [-3.977, -10.812, 15.725], [-4.218, -6.028, 15.664], [-7.148, -15.594, 15.546], [-7.388, -10.818, 15.543], [-7.153, -6.053, 15.553], [-5.682, -15.565, 17.91], [-5.703, -10.818, 17.817], [-5.69, -6.056, 17.918], [-2.527, -15.548, 17.816], [-2.507, -10.812, 17.941], [-2.522, -6.079, 17.826], [-4.113, -13.191, 17.511], [-4.122, -8.438, 17.54], [-4.055, -17.953, 17.666], [-7.242, -13.2, 17.52], [-7.24, -8.432, 17.521], [-7.294, -17.946, 17.79], [-5.677, -13.177, 20.166], [-5.677, -8.419, 20.166], [-5.677, -17.935, 20.166], [-2.535, -13.177, 20.166], [-2.535, -8.419, 20.166], [-2.535, -17.935, 20.166], [-4.106, -15.556, 20.166], [-4.106, -10.798, 20.166], [-4.106, -6.04, 20.166], [-7.249, -15.556, 20.166], [-7.249, -10.798, 20.166], [-7.249, -6.04, 20.166], [-5.677, -15.556, 22.491], [-5.677, -10.798, 22.491], [-5.677, -6.04, 22.491], [-2.535, -15.556, 22.491], [-2.535, -10.798, 22.491], [-2.535, -6.04, 22.491], [-4.106, -13.177, 22.491], [-4.106, -8.419, 22.491], [-4.106, -17.935, 22.491], [-7.249, -13.177, 22.491], [-7.249, -8.419, 22.491], [-7.249, -17.935, 22.491]]}, "structure_relaxed_by_DFT": {"cell_angstrom": [[-6.285, 0.0, 0.0], [0.0, -14.274, 0.0], [0.0, 0.0, 27.991]], "elements": ["O", "O", "O", "O", "O", "O", "O", "O", "Hf", "Hf", "Hf", "Hf", "Hf", "Hf", "Hf", "Hf", "O", "O", "O", "O", "O", "O", "O", "O", "O", "O", "O", "O", "O", "O", "O", "O", "Hf", "Hf", "Hf", "Hf", "Hf", "Hf", "Hf", "Hf", "O", "O", "O", "O", "O", "O", "O", "O", "O", "O", "O", "O", "O", "O", "O", "O", "Hf", "Hf", "Hf", "Hf", "Hf", "Hf", "Hf", "Hf", "O", "O", "O", "O", "O", "O", "O", "O", "Mg", "Mg", "Mg", "Mg", "Mg", "Mg", "Ag", "Ag", "Ag", "Ag", "Ag", "Ag", "Mg", "Mg", "Mg", "Mg", "Mg", "Mg", "Ag", "Ag", "Ag", "Ag", "Ag", "Ag", "Mg", "Mg", "Mg", "Mg", "Mg", "Mg", "Ag", "Ag", "Ag", "Ag", "Ag", "Ag", "Mg", "Mg", "Mg", "Mg", "Mg", "Mg", "Ag", "Ag", "Ag", "Ag", "Ag", "Ag"], "positions_angstrom": [[-1.037, -9.108, 5.5], [-1.037, -5.54, 5.5], [-1.037, -1.971, 5.5], [-1.037, -12.677, 5.5], [-4.501, -10.75, 5.749], [-4.501, -7.182, 5.749], [-4.501, -3.613, 5.749], [-4.501, -0.045, 5.749], [-2.248, -10.643, 6.448], [-2.248, -7.074, 6.448], [-2.248, -3.506, 6.448], [-2.248, -14.212, 6.448], [-5.469, -8.986, 6.359], [-5.469, -5.418, 6.359], [-5.469, -1.849, 6.359], [-5.469, -12.555, 6.359], [-3.081, -8.916, 7.045], [-3.081, -5.347, 7.045], [-3.081, -1.778, 7.045], [-3.081, -12.484, 7.045], [-0.379, -10.83, 7.266], [-0.379, -7.262, 7.266], [-0.379, -3.693, 7.266], [-0.379, -0.125, 7.266], [-5.237, -9.038, 8.417], [-5.237, -5.47, 8.417], [-5.237, -1.901, 8.417], [-5.237, -12.607, 8.417], [-2.503, -10.706, 8.719], [-2.503, -7.137, 8.719], [-2.503, -3.569, 8.719], [-2.503, 0.0, 8.719], [-0.207, -10.706, 9.303], [-0.207, -7.137, 9.303], [-0.207, -3.569, 9.303], [-0.207, 0.0, 9.303], [-3.35, -8.922, 9.303], [-3.35, -5.353, 9.303], [-3.35, -1.784, 9.303], [-3.35, -12.49, 9.303], [-1.09, -8.946, 9.938], [-1.041, -5.368, 9.892], [-1.078, -1.79, 9.77], [-1.088, -12.49, 9.941], [-4.63, -10.802, 10.183], [-4.649, -7.212, 10.183], [-4.56, -3.647, 10.187], [-4.634, -0.123, 10.177], [-3.273, -8.984, 11.318], [-3.082, -5.56, 11.4], [-3.066, -1.75, 11.427], [-3.258, -12.593, 11.319], [-0.41, -10.734, 11.669], [-0.526, -7.18, 11.714], [-0.525, -3.528, 11.601], [-0.507, -14.298, 11.675], [-4.498, -10.749, 12.244], [-4.44, -7.181, 12.226], [-4.356, -3.585, 12.192], [-4.404, -0.047, 12.206], [-1.422, -8.978, 12.212], [-1.217, -5.302, 12.3], [-1.226, -1.782, 12.435], [-1.411, -12.48, 12.201], [-5.328, -8.944, 12.996], [-5.31, -5.327, 12.667], [-5.288, -1.849, 12.725], [-5.305, -12.577, 12.994], [-2.602, -10.786, 12.991], [-2.71, -7.62, 13.288], [-2.56, -3.682, 13.157], [-2.628, 0.25, 13.244], [-5.705, -12.987, 15.038], [-5.705, -8.622, 15.046], [-5.776, -17.966, 15.449], [-2.538, -13.405, 15.155], [-2.566, -8.25, 15.178], [-2.513, -17.958, 15.163], [-4.262, -15.591, 15.544], [-4.013, -10.813, 15.622], [-4.262, -6.045, 15.552], [-7.175, -15.614, 15.427], [-7.395, -10.814, 15.441], [-7.172, -6.041, 15.405], [-5.718, -15.554, 17.818], [-5.723, -10.812, 17.731], [-5.724, -6.061, 17.814], [-2.548, -15.549, 17.716], [-2.527, -10.812, 17.841], [-2.542, -6.066, 17.711], [-4.141, -13.181, 17.501], [-4.147, -8.44, 17.527], [-4.088, -17.947, 17.626], [-7.258, -13.201, 17.519], [-7.258, -8.424, 17.522], [-7.317, -17.938, 17.733], [-5.699, -13.181, 20.064], [-5.699, -8.423, 20.064], [-5.699, -17.94, 20.064], [-2.556, -13.181, 20.064], [-2.556, -8.423, 20.064], [-2.556, -17.94, 20.064], [-4.127, -15.56, 20.064], [-4.127, -10.802, 20.064], [-4.127, -6.044, 20.064], [-7.27, -15.56, 20.064], [-7.27, -10.802, 20.064], [-7.27, -6.044, 20.064], [-5.699, -15.56, 22.389], [-5.699, -10.802, 22.389], [-5.699, -6.044, 22.389], [-2.556, -15.56, 22.389], [-2.556, -10.802, 22.389], [-2.556, -6.044, 22.389], [-4.127, -13.181, 22.389], [-4.127, -8.423, 22.389], [-4.127, -17.94, 22.389], [-7.27, -13.181, 22.389], [-7.27, -8.423, 22.389], [-7.27, -17.94, 22.389]]}, "run_times": ["search of a film's placings with PET-MAD (120 atoms): 169 s on 16 vCPUs (AMD EPYC).", "r²SCAN+rVV10 relaxation of a slab, 5 runs (48 to 120 atoms): 56 to 662 s each on 16 vCPUs (AMD EPYC, Intel Xeon).", "r²SCAN+rVV10 levels of a slab (120 atoms): 80 s on 16 vCPUs (AMD EPYC)."]}